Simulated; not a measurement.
{"formula": "In3NpCl7", "space_group": "Cm", "property": "relaxed structure and formation energy", "method": {"name": "r²SCAN+rVV10", "program": "dft", "known_error": "On compounds of Pa to Cm in our tests, with or without rVV10, it missed over 50 measured formation enthalpies by 0.07 to 0.08 eV per atom and 147 volumes by 2.2% on average."}, "notes": ["A learned potential took the relaxation's first steps, and DFT finished it. No distortion of lower symmetry was looked for, except any that an order of spins or orbitals brings, so the crystal may be unstable against one.", "The values with spin–orbit coupling rest on a further run, with no atom moved and the spins started along c. All the others leave it out. With Pa to Cm we haven't tested the coupling's effect on the formation energy against measurement, and it can differ much between functionals and between programs.", "The hull is built from a list of measured and predicted phases of these elements, in the same method. Most of those were relaxed by a learned potential and then loosely by DFT, which in a few left the potential's cell as it was.", "In our tests the cohesive energies of Th to Cm missed by up to 1 eV per atom.", "A label such as In1 counts that element's sites, in the structure's order.", "The formation energy is relative to fcc In, α-Np and Cl₂ molecules.", "Our list of phases has no other structure of this formula, so none was compared.", "A partly filled 5f shell has several states in r²SCAN, and a calculation can end in one that is up to 0.1 eV per atom above the lowest, with another gap and another ranking of the magnetic orders.", "The moments on neptunium are the spins alone, without the orbital moment, which opposes the spin and is usually as large or larger. The real moments on neptunium, and their order, may be quite different, or they may vanish.", "Neptunium has no stable isotope, so this crystal is radioactive.", "r²SCAN+rVV10 can choose the wrong magnetic order, or give one to a crystal that really has none."], "caution": "Some of these results are doubtful; see the notes after them.", "structure": {"cell": {"a": 9.71, "b": 9.535, "c": 7.531, "beta": 112.78}, "sites": [["In", "2a", 0, 0, 0], ["In", "4b", -0.0187, 0.2349, 0.5733], ["Np", "2a", 0.5471, 0, 0.1091], ["Cl", "2a", 0.3894, 0, 0.3289], ["Cl", "2a", 0.636, 0, 0.813], ["Cl", "2a", 0.8666, 0, 0.2633], ["Cl", "4b", 0.1452, 0.2619, 0.3138], ["Cl", "4b", 0.3489, 0.1824, 0.8944]], "relaxed_in": "r²SCAN+rVV10", "before_relaxation": {"source": "a calculated one from the Alexandria database", "space_group": "Cm", "cell": {"a": 10.614, "b": 9.823, "c": 8.158, "beta": 119.6}, "sites": [["In", "2a", 0, 0, 0], ["In", "4b", 0.0028, 0.2618, 0.5016], ["Np", "2a", 0.5705, 0, 0.0538], ["Cl", "2a", 0.4019, 0, 0.2134], ["Cl", "2a", 0.6662, 0, 0.8015], ["Cl", "2a", 0.8878, 0, 0.2585], ["Cl", "4b", 0.1646, 0.271, 0.2691], ["Cl", "4b", 0.392, 0.182, 0.8153]]}}, "values": {"formation_energy_eV_per_atom": -1.552, "energy_above_hull_meV_per_atom": 102, "cohesive_energy_eV_per_atom": 3.56, "band_gap_eV": 0.65, "gap_is_direct": false, "least_direct_gap_eV": 0.72, "density_g_per_cm3": 4.29, "volume_Å3_per_atom": 29.22, "magnetic_order": "ferromagnetic", "kind_of_order_is_decided_in_this_method": false, "net_moment_μB_per_formula_unit": 3.0, "formation_energy_with_spin_orbit_eV_per_atom": -1.544, "band_gap_with_spin_orbit_eV": 0.66, "dimensions_of_bonding": 3, "is_polar": true, "nearest_neighbours_Å": {"Np–Cl": 2.63, "In–Cl": 2.76}, "neighbours": {"In1": "6 Cl (1 at 2.76 and 5 at 3.26 to 3.35 Å) [1 more Cl at 3.63 Å]", "In2": "7 Cl at 2.97 to 3.49 Å", "Np": "7 Cl at 2.63 to 2.86 Å", "Cl1 and Cl4": "1 Np at 2.65 to 2.70 Å and 2 In at 2.97 to 3.09 Å", "Cl2 and Cl5": "1 Np at 2.63 to 2.68 Å and 3 In at 3.13 to 3.49 Å", "Cl3": "3 In (1 at 2.76 and 2 at 3.11 Å) and 1 Np at 2.86 Å"}, "shortest_distances_of_other_pairs_Å": {"In–In": 3.86}, "lowest_mixture_of_other_formulas": [{"formula": "In7Cl9", "space_group": "Pa-3", "share_of_atoms": 0.606, "formation_energy_eV_per_atom": -1.137, "structure_is_from": "the Materials Project"}, {"formula": "NpCl3", "space_group": "P6_3/m", "share_of_atoms": 0.364, "formation_energy_eV_per_atom": -2.533, "structure_is_from": "the Materials Project"}, {"formula": "InCl3", "space_group": "C2/m", "share_of_atoms": 0.03, "formation_energy_eV_per_atom": -1.461, "structure_is_by_analogy": true}], "energy_above_that_mixture_meV_per_atom": 102}, "notes_on_the_results": {"notes": ["The lowest orders that were compared lie within 1 meV per magnetic atom of each other, so in this method the crystal would order only below about 10 K, if at all, unless other pairs of spins couple more strongly.", "The crystal's relaxation moved far from the starting structure.", "Through its 6 Cl, In1 shares edges with 4 In and 3 Np, and corners with 4 In (In–Cl–In 72 to 120°). Through its 7 Cl, In2 shares edges with 5 In and 3 Np, and corners with 3 In and 1 Np. Through its 7 Cl, Np shares edges with 9 In, and corners with 2 In.", "The magnetic order is undecided, since the lowest states are too close to rank with confidence.", "The gap depends on the order: in r²SCAN+rVV10 and on the same k-points, another state, with opposed spins and no net moment, has a gap that is 0.13 eV wider.", "The band gap is indirect, from the zone-boundary point k = (0.5, 0.5, 0) to a point near k = (0.79, 0, −0.61). Both edges of the gap belong to the majority spin. The least direct gap within one spin lies at the zone-boundary point k = (0.5, 0.5, 0). r²SCAN puts the filled 5f levels of neptunium too high and the empty ones too low, so the real gap may be much wider than r²SCAN's, as it was by 1.5 to 2 eV in our tests of three dioxides. Here k is in the reciprocal axes of the conventional cell."]}, "run_times": {"relaxation_and_ground_state": ["The learned potential PET-OMat, first guess at the structure, which DFT may not use (11 atoms): 9 s on 4 vCPUs (Intel Xeon).", "r²SCAN+rVV10 single point, 7 runs (11 atoms): from 2.5 min (50 k-points, spin-polarised, light settings) to 4.3 min (45 k-points, light settings) on 4 vCPUs (Intel Xeon), summing to 21 min.", "r²SCAN+rVV10 single point, 13 runs (spin-polarised): from 35 s (11 atoms, 60 k-points, light settings) to 5.1 min (44 atoms, 12 k-points, light settings) on 16 vCPUs, summing to 18 min.", "r²SCAN+rVV10 relaxation, 6 runs (spin-polarised): from 78 s (11 atoms, 147 k-points, 2 steps) to 29 min (44 atoms, 48 k-points, 2 steps) on 16 vCPUs, summing to 75 min.", "r²SCAN+rVV10 single point with band energies, 3 runs (11 atoms, spin-polarised): from 69 s (45 k-points, bands at 15 k-points) to 4.3 min (192 k-points, bands at 115 k-points) on 16 vCPUs (Intel Xeon), summing to 7.5 min.", "r²SCAN+rVV10+SOC single point with band energies (11 atoms, 45 k-points, bands at 15 k-points): 3.5 min on 16 vCPUs (Intel Xeon).", "Together these used 29 vCPU-hours."]}}